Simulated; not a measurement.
{"formula": "Sr2RhPt3Sb4", "space_group": "P-4m2", "property": "optical response and colour of a metal", "method": {"name": "r²SCAN", "program": "dft", "known_error": "In our tests on 21 metals, its reflectance near 633 nm missed the measured one by 4 percentage points in the median, but by 19 to 28 in copper, TiN and AuAl₂, and in an earlier test by 38 in VN."}, "notes": ["The spectrum is that of independent particles, without local fields or spin–orbit coupling. The free electrons' damping isn't calculated, but taken as 0.1 eV. The transitions between bands are smeared by 0.1 eV, and their lifetimes, which would smooth peaks and dips, are left out.", "A reflectance is a flat surface's at normal incidence, and the colour is that of its mirror reflection in daylight. They and ε are means over polarisations. The film is free-standing and has that mean ε, and the sunlight is AM1.5G. The sphere is far smaller than the wavelength, and a value for a range is a mean over photon energy.", "The lowest plasmon is taken as the first energy at which ε₁ rises through zero with an ε₂ under 2, or under 5 if that zero is sharp. The strongest peak of energy loss can lie far higher. Over 8 eV ε₁ often grazes zero, so the plasmon can be many eV wide, and another zero could have counted. Its energy hasn't been tested against measurement."], "values": {"unscreened_plasma_energy_of_free_electrons_eV": 4.05, "least_unscreened_plasma_energy_over_polarisations_eV": 2.48, "polarisation_of_plasmon_and_onset": "across c", "lowest_plasmon_eV": 13.83, "interband_onset_eV": null, "reflectance_percent": {"450 nm": 36, "550 nm": 46, "633 nm": 48, "650 nm": 51}, "permittivity_at_633_nm": {"ε1": -2.5, "ε2": 10}, "interband_ε2": {"0.5 eV": 39, "0.75 eV": 34, "1 eV": 28, "1.25 eV": 24, "1.5 eV": 18, "2 eV": 10, "3 eV": 7.9, "5 eV": 8.1}, "plasmonic_quality_−ε1/ε2_at_633_nm": 0.24, "colour_CIELAB": {"L*": 73, "a*": -2, "b*": 9, "C*": 9}, "sunlight_absorbed_by_an_opaque_piece_percent": 43, "daylight_through_a_10_nm_film_percent": 39, "width_of_hyperbolic_range_eV": 0.0, "absorption_of_a_small_sphere_in_water_um2_per_um3": {"400 to 700 nm": 25, "700 to 1350 nm": 6.6}, "mean_interband_ε2_from_800_to_2500_nm": 28}, "structure": {"cell": {"a": 4.688, "c": 10.528}, "sites": [["Sr", "2g", 0, 0.5, 0.2437], ["Rh", "1a", 0, 0, 0], ["Pt", "1b", 0.5, 0.5, 0], ["Pt", "2g", 0, 0.5, 0.6261], ["Sb", "1c", 0.5, 0.5, 0.5], ["Sb", "1d", 0, 0, 0.5], ["Sb", "2g", 0, 0.5, 0.8779]], "relaxed_in": "r²SCAN", "starting_structure": "a calculated one from the Alexandria database"}, "ground_state": {"method": "r²SCAN", "program": "dft", "energy_above_hull_meV_per_atom": 28, "magnetic_order": "none"}, "notes_on_the_results": {"notes": ["The free electrons' plasma energy is 4.05 eV (4.6 across c and 2.5 along c). The plasmon is given for light polarised across c, where the crystal conducts best. That polarisation's ε₁ first rises through zero at 2.74 eV, but with an ε₂ of 8.8 that is too damped to count as a plasmon. The lowest zero that is sharp, or has little loss, is the plasmon at 13.83 eV.", "Up to 8 eV, the mean ε₂ of the transitions between bands has a local peak of 8.2 at 5.3 eV. For light polarised across c, the ε₂ of the transitions between bands is already over 1 at 0.3 eV, the lowest energy that is looked at, so no onset is given. A clear window, in which it stays under 1 just above the plasmon, is looked for only where the plasmon lies under 5 eV.", "The absorption of a small sphere of it in water has no strong, clear peak between 0.5 and 5 eV. The sphere's plasmon needs ε₁ near −3.5 and a small ε₂.", "From 7.03 eV to 7.73 eV, ε₁ is negative for one polarisation and positive for another, and that is the widest of several such stretches. But to count as hyperbolic it has to be larger in size than ε₂ in both, and no such range is 0.05 eV wide. Within that stretch it comes nearest at 7.20 eV, where ε is −0.80 + 5.5i across c and 0.48 + 5.2i along c."]}, "run_times": {"this_property": ["r²SCAN single point with independent-particle optics (10 atoms, 256 k-points, 128-point k-mesh for the optics, 173 bands, k·p interpolation between the k-points): 2.4 min on 4 vCPUs (AMD EPYC)."]}}